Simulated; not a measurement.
{"material": "amorphous In₆₅Hf₂₄Zr₁₁ oxide", "nominal_atomic_percent": {"Hf": 8.97, "In": 24.3, "O": 62.62, "Zr": 4.11}, "how_its_cells_were_made": "The learned potential PET-MAD-S 1.6 cooled 6 melts of about 99 atoms (starting temperature 4100 to 4500 K) at 95 to 280 K/ps, with its pressure corrected to DFT's, to 45% of their starting temperature, and then to 300 K in a few ps. VASP, in r²SCAN+rVV10 without spin, then relaxed each glass's atoms and volume at 0 K. Springs kept the hot anions from pairing. So fast a quench leaves more disorder than a real glass has, and the composition may really crystallise or unmix.", "cell": "Number 1 of 6. One cell's values scatter about the glass's.", "atoms_in_the_cell": {"Hf": 9, "In": 24, "O": 62, "Zr": 4}, "structure": {"method": "A learned potential's quench, last relaxed in r²SCAN+rVV10 by our DFT code.", "cubic_cell_side_angstrom": 10.872, "positions_angstrom": {"Hf": [[1.74, 10.32, 1.65], [0.91, 4.63, 9.88], [6.97, 5.49, 5.64], [9.51, 10.65, 0.92], [5.19, 10.54, 9.53], [3.7, 4.42, 4.79], [2.54, 5.47, 2.03], [10.51, 10.68, 4.23], [8.35, 7.84, 3.03]], "In": [[9.59, 5.23, 1.4], [10.48, 7.7, 10.13], [0.5, 5.76, 4.5], [8.37, 10.32, 8.38], [3.18, 7.92, 10.47], [9.02, 3.27, 4.17], [9.3, 8.05, 6.51], [9.76, 4.77, 7.11], [6.14, 5.04, 2.1], [3.99, 0.86, 4.5], [4.95, 9.08, 2.39], [2.06, 6.76, 7.44], [1.05, 2.56, 2.59], [7.25, 0.29, 2.79], [4.54, 4.97, 9.91], [2.78, 10.36, 7.52], [10.18, 1.95, 8.97], [5.92, 9.22, 5.59], [5.58, 7.62, 8.05], [7.83, 5.02, 9.39], [2.38, 1.94, 9.67], [7.65, 1.37, 6.23], [4.86, 2.71, 7.34], [2.37, 8.31, 4.62]], "O": [[6.74, 9.25, 3.61], [3.19, 9.72, 9.48], [1.73, 6.91, 3.22], [2.59, 1.03, 2.87], [0.32, 1.69, 4.58], [9.57, 0.21, 9.91], [5.19, 8.95, 0.25], [10.84, 6.53, 6.5], [2.13, 8.62, 6.64], [9.4, 8.47, 8.56], [5.3, 4.44, 6.07], [1.89, 4.26, 3.68], [2.93, 3.2, 6.31], [8.94, 7.27, 0.69], [5.61, 1.29, 5.93], [6.6, 7.17, 2.01], [4.35, 5.52, 3.17], [2.64, 3.48, 1.35], [4.36, 2.82, 3.65], [8.46, 1.19, 4.24], [5.78, 7.15, 6.08], [0.78, 5.48, 0.86], [0.26, 9.35, 0.52], [5.37, 3.54, 0.82], [3.0, 8.78, 1.6], [2.78, 4.02, 9.3], [6.32, 6.41, 9.76], [2.72, 0.83, 0.47], [7.72, 9.65, 1.01], [7.72, 9.86, 6.43], [7.73, 4.55, 0.65], [9.3, 9.63, 2.94], [1.25, 9.73, 3.55], [9.8, 6.41, 3.14], [3.86, 6.68, 8.67], [1.42, 6.87, 9.48], [6.75, 9.06, 9.18], [0.52, 2.78, 10.52], [7.99, 5.9, 7.4], [10.66, 4.0, 5.39], [8.14, 7.21, 4.94], [10.09, 3.53, 2.46], [3.75, 6.14, 0.55], [4.02, 1.18, 8.53], [4.89, 9.6, 7.45], [0.02, 0.7, 2.03], [8.06, 1.4, 1.17], [5.33, 1.07, 0.14], [8.45, 3.03, 9.35], [7.36, 4.71, 3.77], [10.43, 9.52, 5.7], [8.05, 3.6, 6.09], [2.6, 6.05, 5.59], [5.87, 3.67, 8.97], [6.81, 0.88, 8.94], [5.19, 0.41, 2.69], [4.15, 9.39, 4.38], [9.93, 5.52, 9.52], [0.4, 3.66, 7.96], [9.42, 1.11, 7.2], [2.45, 0.65, 5.86], [1.21, 1.12, 8.12]], "Zr": [[7.04, 8.0, 0.08], [6.93, 2.33, 10.57], [1.16, 2.27, 6.34], [4.09, 2.0, 1.63]]}}, "density": {"method": "The volume that VASP's r²SCAN+rVV10 gave after the learned potential's quench.", "known_error": "It was 4% from the measured density (root mean square) in 45 oxide glasses and dense films.", "g_per_cm3": 7.39}, "thermal_conductivity": {"method": "Calculated by the harmonic theory of Allen and Feldman, in r²SCAN+rVV10 without spin, by our plane-wave PAW DFT code. That relaxed the cell's atoms again at its volume, to 0.003 eV/Å, and found its force constants by perturbation theory, at 500 eV and Γ. They were interpolated to 4×4×4 wavevectors, with the long-ranged forces of the Born charges. A mode's diffusivity sums its couplings to the others by the heat flux, and we gave that sum's delta function a Gaussian's standard deviation of 1 meV, which is four spacings of the lower half of the modes. The modes have Bose–Einstein statistics, and the structure is frozen at every temperature. Anharmonicity, the long free paths of sound waves, any electrons' heat and a film's interfaces are left out.", "known_error": "It usually reads low, and it failed its check on films. For about 55 bulk oxide glasses at room temperature, it gave a median 0.8 of the measured value, and 0.65 to 1.1 for eight in ten. About a quarter of those were measured as diffusivities, which we multiplied by our own heat capacities. For 19 oxide and nitride films the median was 0.8 too, but that range was 0.5 to 1.6, and it predicted the changes between one laboratory's films no better than assuming none. In–Zn and In–Ga–Zn oxides read 0.45 to 0.75, and no oxide of Hf or Zr could be checked. Other temperatures are nearly unchecked, and the cold values can be much lower still, as Si₃N₄'s was at 100 K.", "at_300_k_w_per_m_k": 0.817, "along_x_y_and_z_at_300_k_w_per_m_k": [0.828, 0.775, 0.848], "by_temperature_w_per_m_k": {"100 K": 0.435, "150 K": 0.586, "200 K": 0.692, "250 K": 0.766, "300 K": 0.817, "400 K": 0.879, "500 K": 0.912, "600 K": 0.932}}, "dielectric_response": {"method": "Perturbation theory in r²SCAN+rVV10 by our DFT code, on a shifted 2×2×2 mesh, with the ions' part from the harmonic modes at Γ. One soft mode can dominate that part in a cell.", "known_error": "These weren't themselves checked against measurements. In 356 oxide cells both constants were a median 2% above those of a method in VASP, whose static constant erred by about 25% against measured oxides. That one was 1.6 to 1.8 times too high for five of nine films with much La or Zr, and only 0.4 to 0.6 of the four highest measured constants, those of Nb₂O₅, SrTa₂O₆, LaLuO₃ and a bismuth borate.", "electronic_dielectric_constant": 4.44, "static_dielectric_constant": 20.1, "mean_born_charges_e": {"Hf": 4.96, "In": 3.34, "O": -2.34, "Zr": 5.05}}, "notes_on_the_results": {"remarks": ["2 of the 6 melts showed Bragg peaks at first, and ended amorphous only when cooled again, faster."]}, "run_times": ["r²SCAN+rVV10 relaxation, perturbation theory with a field and Allen–Feldman sums in our DFT code (99 atoms): 679 s on 16 vCPUs (AMD EPYC)."]}